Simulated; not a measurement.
{"formula": "MgNi6Si4", "space_group": "P-6m2", "property": "relaxed structure and formation energy", "method": {"name": "r²SCAN", "program": "dft", "known_error": "On alloys and other crystals with few anions or none in our tests, it missed measured formation enthalpies by 0.05 eV per atom and volumes by 1.5% on average. Its competing phases and elements may have used one too. Put on one zero, their energies agreed within 0.13 meV per atom in nine of ten, but about one magnetic run in fifty ended in another state."}, "notes": ["A learned potential took the relaxation's first steps, and DFT finished it. No distortion of lower symmetry was looked for, except any that an order of spins or orbitals brings, so the crystal may be unstable against one.", "The hull is built from a list of measured and predicted phases of these elements, in the same method. Most of those were relaxed by a learned potential and then loosely by DFT, which in a few left the potential's cell as it was.", "In our tests the cohesive energies of 22 transition metals missed by 0.4 eV per atom on average, and a compound carries its elements' errors in proportion.", "The states at the Fermi level are averaged over about 0.1 eV.", "A label such as Ni1 counts that element's sites, in the structure's order.", "The formation energy is relative to hcp Mg, ferromagnetic fcc Ni and diamond Si.", "Our list of phases has no other structure of this formula, so none was compared."], "structure": {"cell": {"a": 6.597, "c": 3.512}, "sites": [["Mg", "1a", 0, 0, 0], ["Ni", "3j", 0.5349, 0.4651, 0], ["Ni", "3k", 0.202, 0.798, 0.5], ["Si", "1c", "1/3", "2/3", 0], ["Si", "3k", 0.8095, 0.1905, 0.5]], "relaxed_in": "r²SCAN", "before_relaxation": {"source": "a calculated one from the Alexandria database", "space_group": "P-6m2", "cell": {"a": 6.662, "c": 3.543}, "sites": [["Mg", "1a", 0, 0, 0], ["Ni", "3j", 0.5349, 0.4651, 0], ["Ni", "3k", 0.2016, 0.7984, 0.5], ["Si", "1c", "1/3", "2/3", 0], ["Si", "3k", 0.8095, 0.1905, 0.5]]}}, "values": {"formation_energy_eV_per_atom": -0.485, "energy_above_hull_meV_per_atom": 24, "cohesive_energy_eV_per_atom": 4.88, "band_gap_eV": 0.0, "states_at_fermi_level_per_eV_per_atom": 0.32, "unenhanced_sommerfeld_coefficient_mJ_per_K2_per_mol_of_atoms": 0.76, "density_g_per_cm3": 6.13, "volume_Å3_per_atom": 12.03, "magnetic_order": "none", "dimensions_of_bonding": 3, "is_polar": false, "nearest_neighbours_Å": {"Ni–Si": 2.25, "Mg–Si": 2.8}, "neighbours": {"Mg": "6 Si at 2.80 Å and 6 Ni at 2.90 Å", "Ni1": "5 Si (1 at 2.30 and 4 at 2.36 Å) and 6 Ni (2 at 2.61 and 4 at 2.68 Å)", "Ni2": "4 Si (2 at 2.25 and 2 at 2.31 Å), 6 Ni (2 at 2.60 and 4 at 2.68 Å) and 2 Mg at 2.90 Å", "Si1": "9 Ni (3 at 2.30 and 6 at 2.31 Å) [tricapped trigonal prism]", "Si2": "6 Ni (2 at 2.25 and 4 at 2.36 Å) and 2 Mg at 2.80 Å"}, "shortest_distances_of_other_pairs_Å": {"Si–Si": 2.83, "Mg–Mg": 3.51}, "lowest_mixture_of_other_formulas": [{"formula": "Mg6Ni16Si7", "space_group": "Fm-3m", "share_of_atoms": 0.439, "formation_energy_eV_per_atom": -0.534, "structure_is_from": "the Materials Project"}, {"formula": "NiSi", "space_group": "Pnma", "share_of_atoms": 0.424, "formation_energy_eV_per_atom": -0.475, "structure_is_from": "the Materials Project"}, {"formula": "Ni2Si", "space_group": "Pnma", "share_of_atoms": 0.136, "formation_energy_eV_per_atom": -0.529, "structure_is_from": "the Materials Project"}], "energy_above_that_mixture_meV_per_atom": 24}, "notes_on_the_results": {"notes": ["The relaxed crystal is itself among the listed phases, one from Alexandria.", "No lower state came from starting with parallel spins."]}, "run_times": {"relaxation_and_ground_state": ["The learned potential PET-OMat, first guess at the structure, which DFT may not use (11 atoms): 13 s on 4 vCPUs (Intel Xeon).", "r²SCAN single point, 5 runs (11 atoms): from 12 s (270 k-points, light settings) to 24 s (270 k-points, spin-polarised, light settings) on 4 vCPUs, summing to 75 s.", "r²SCAN relaxation (11 atoms, 396 k-points, 5 steps): 19 s on 4 vCPUs (Intel Xeon 6975P-C).", "r²SCAN single point with band energies (11 atoms, 396 k-points, bands at 158 k-points): 18 s on 4 vCPUs (AMD EPYC 9R45).", "Together these used 8.3 vCPU-minutes."]}}